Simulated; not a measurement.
{"formula": "PaCoGeH", "space_group": "P-6m2", "property": "Bader charges", "method": {"name": "r²SCAN, with Bader's analysis of the density", "program": "our DFT code", "known_error": "In our tests on over 100 crystals, our DFT code's and VASP's mean charges of an element differed by 0.01 e in the median, and by about 0.3 e at most, in perchlorates, where our DFT code's match a calculation with all the electrons."}, "notes": ["A Bader charge is not an oxidation state: in a salt it's usually smaller, and in an alloy it also counts how the atoms share the space.", "Our own script averages the atoms' charges, and gives any maximum of the density on a bond between two like atoms of a non-metal or metalloid to those atoms.", "Electrons between the atoms, as in an electride, count as an atom's unless the density has a maximum there.", "The values leave out spin–orbit coupling.", "The remaining notes are on the crystal's structure and ground state.", "Few compounds of Pa have been made, so a missing competing phase is likelier than usual.", "DFT can miss strong correlation in the 5f bands of protactinium, so the real states at the Fermi level may be quite different.", "r²SCAN can give a metal moments that are too large, or that the real one lacks, and can choose the wrong order."], "values": {"mean_charges_e": {"Pa": 1.71, "Co": -0.37, "Ge": -0.89, "H": -0.46}, "mean_basin_volumes_Å3": {"Pa": 19.4, "Co": 12.8, "Ge": 18.4, "H": 4.6}}, "structure": {"cell": {"a": 4.173, "c": 3.66}, "sites": [["Pa", "1a", 0, 0, 0], ["Co", "1d", "1/3", "2/3", 0.5], ["Ge", "1f", "2/3", "1/3", 0.5], ["H", "1c", "1/3", "2/3", 0]], "relaxed_in": "r²SCAN", "starting_structure": "a calculated one from the Alexandria database"}, "ground_state": {"method": "r²SCAN", "program": "our DFT code", "energy_above_hull_meV_per_atom": 0, "magnetic_order": "antiferromagnetic"}, "run_times": {"this_property": ["Our DFT code, r²SCAN single point with Bader charges (8 atoms, 768 k-points, spin-polarised): 66 s on 16 vCPUs (Intel Xeon)."]}}